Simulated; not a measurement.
{"film": "amorphous In–Ga–Zn oxide (In:Ga:Zn = 10:1:1)", "defect": "one H in an oxygen vacancy", "method": "Plane-wave PAW DFT in VASP 6.6.1, with the potentials In_d, Ga_d_GW, Zn, O and H, at 450 eV, in a periodic amorphous cell of about 72 metal atoms, made self-consistent at the one k-point (¼, ¼, ¼). Each run begins with a rough one in PBEsol, which in a charged cell gives a BRMIX warning, as it starts from neutral atoms. Every run is a single point at a structure that r²SCAN relaxed in our DFT code, in a cell that a learned potential had quenched. A defect's structure is a minimum from a search about one site. It needn't be the lowest there, nor its charge the stable one. The cell has one defect for about 100 O, and a uniform background cancels any charge. Its O are matched to the perfect film's by the least movement, which also names any vacant site, and a distance from the defect is from the nearest of that site and its H. r²SCAN and LAK are meta-GGAs, and HSE06 is a screened hybrid. A shift is a core electron's binding energy, as XPS sees it, less its element's mean in the perfect cell. An initial-state shift has no hole, and is that of the depth of r²SCAN's 1s level, for the metals too. A shift with the hole comes from the cost in total energy of taking an electron from one atom's O 1s, In 3d, Ga 2p or Zn 2p shell and out of the cell, while the valence electrons relax, without spin, and the atoms and the other core electrons are held. That cost less the 1s level's depth is set against its mean over eight O, or two atoms of that metal, drawn at random from the perfect cell, and the difference is added to the initial-state shift. A defect's cell is aligned with the perfect one on the levels of the half of the atoms that lie furthest from the defect. The atoms described are any hydroxyl's O, the nearest metal to any H on metal and, where electrons are trapped, the nearby metal or pair of metals whose spheres gain most s electrons in r²SCAN. Beside an H, those must also match the metals that hold the electrons in our DFT code. If that leaves no O or no metal, the most changed one is added, which is that within 4 Å whose 1s level the defect moves most, up or down. In, Ga and Zn count as bonded to O within 2.65, 2.35 and 2.5 Å, and to H within 2.45, 2.2 and 2.25, and H to O within 1.3.", "film's_making": "The film is modelled by 7 cubic, periodic and stoichiometric cells of 177 atoms, with no surface and no hydrogen of their own. A learned potential cooled each from a melt, at 30 K/ps from 1,900 to 700 K, at no pressure. Most compositions were cooled more slowly, but those like this one then tend to crystallise. 1 more of this film's cells was dropped for beginning to crystallise. r²SCAN relaxed the cells to zero pressure, though a cube keeps a shear stress of about 1 GPa, and aged them: it put a vacancy (neutral, and +2) or a proton at each O, or a hydride beside each metal atom, relaxed, undid that and relaxed again, and kept any form that was over 0.04 eV lower with no O–O or metal–metal bond. A wider search can still find lower ones. A sputtered or ALD film isn't made so, and its structure may differ.", "known_errors": "An initial-state shift can have the wrong sign beside a defect: in our first 450 or so defects, r²SCAN's hole added 0.4 to 1.0 eV at a hydroxyl, and took 0.3 to 1.0 eV from a metal with trapped electrons, 0.2 ± 0.1 from a hydride's metal and 0.1 ± 0.2 from an O beside a vacancy. Beside a charged defect that was alone, with no free carriers, the shifts would be roughly 0.2 eV higher for each positive charge and lower for each negative one, which can be 100% of them, and that isn't added. The few drawn atoms leave the zero of the shifts with a hole unsure by about 0.04 eV, or 8% of a shift of 0.5 eV. In five defects' cells, a cutoff of 600 eV or four k-points moved r²SCAN's shifts by at most 0.01 eV, or 2% of their mean size. Between gases, such shifts were within about 5% of those of PySCF with all electrons, though each metal had only two or three gases. No larger cell was tried, and no second code has repeated a film.", "lab_check": "Against hydroxyls' measured O 1s shifts in eight crystalline hydroxides and oxyhydroxides, r²SCAN's were 14% (0.16 eV) off on average, mostly too small, which passes our bar of 25%. LAK's and HSE06's were 12% off. In amorphous InGaZnO₄, ZnGa₂O₄ and ZnAl₂O₄, seven separations of O 1s from a metal's line, less the same in that metal's own oxide, were 92% (0.23 eV) off in r²SCAN, which misses that bar, though the sources themselves scatter by 0.1 to 0.3 eV. The shifts of metal–metal bonds in GaSe and InSe had the right sign and were 33% too small, but are too few for a test. No shift at a vacancy or a hydride was checked.", "series": "XPS shifts: single H atoms in oxygen vacancies in amorphous In–Ga–Zn oxide (In:Ga:Zn = 10:1:1)", "cell": {"name": "cell 3, site 150", "atoms_with_no_defect": "In60 Ga6 Zn6 O105", "side_Å": 13.24, "film's_density_g/cm³": 6.57}, "charge": "+1", "hydrogen_is": "H on metal", "metals_about_the_vacant_site_in_the_perfect_film": "In3Zn", "atoms_within_4_Å_of_the_defect_or_described_below,_by_their_numbers_in_this_cell,_xyz_in_Å": "the vacant site: 0.23 0.26 -0.27; H 176: 0.00 0.00 0.00; In 26: 0.35 -1.62 0.79; In 13: -1.71 0.89 -0.50; Zn 70: 0.20 -0.30 -2.64; O 118: 0.53 2.32 -1.99; O 156: 2.39 0.14 -1.96; O 124: -0.97 2.62 0.50; O 82: -1.70 -0.54 -2.14; In 19: 1.20 2.92 -0.09; O 78: 1.27 -0.79 2.53; O 153: -2.91 0.00 1.01; O 158: 2.02 2.15 1.58; O 74: 1.76 -2.69 -0.22; O 163: -1.12 -3.00 -0.72; In 21: 0.86 1.18 2.97; O 127: -1.13 -2.45 1.98; O 147: -1.22 0.78 3.15; O 110: 0.87 -2.13 -2.73; In 34: 4.04 0.65 -0.59; O 146: -2.82 1.94 -1.93; O 162: 3.20 2.60 -1.02; In 57: 2.40 1.91 -3.09", "atoms": [{"line": "O 1s of atom 118", "is": "the most changed O within 4 Å", "neighbours_(and_how_many_O_each_metal_has)": "In at 2.09 Å (5 O), In at 2.10 Å (5 O), In at 2.21 Å (6 O)", "from_the_defect_Å": 2.7, "in_the_perfect_film": "In at 2.08 Å (6 O), In at 2.11 Å (6 O), In at 2.17 Å (6 O)", "moved_from_there_Å": 0.25, "initial-state_shift_in_r²SCAN_eV": -0.06, "of_which_the_change_from_the_perfect_film_eV": 0.38, "shift_with_the_hole_eV": {"r²SCAN": -0.2, "LAK": -0.2, "HSE06": -0.2}}, {"line": "In 3d of atom 26", "is": "the nearest metal to an H on metal", "neighbours": "O at 2.04, 2.07, 2.13 and 2.53 Å; H at 1.84 Å; nearest metal In at 3.22 Å", "from_the_defect_Å": 1.84, "in_the_perfect_film": "O at 2.03, 2.05, 2.08 and 2.10 Å; nearest metal In at 3.37 Å", "moved_from_there_Å": 0.36, "initial-state_shift_in_r²SCAN_eV": 0.29, "of_which_the_change_from_the_perfect_film_eV": 0.24, "shift_with_the_hole_eV": {"r²SCAN": 0.13, "LAK": 0.1, "HSE06": 0.14}}], "other_atoms_within_4_Å": {"columns": "the atom (and its neighbours), its distance from the defect in Å, its initial-state shift in r²SCAN, and the change in that from the perfect film, in eV", "rows": ["In 13 (4 O and 1 H, was 5 O) 1.99 0.32 0.40", "Zn 70 (4 O, was 5 O) 2.43 0.47 0.50", "O 156 (In3Zn) 2.75 -0.06 0.16", "O 124 (In2Ga) 2.76 0.18 0.31", "O 82 (In3Zn) 2.79 0.02 0.30", "In 19 (5 O, was 6 O) 2.84 0.10 0.27", "O 78 (In3) 2.93 -0.06 -0.06", "O 153 (In2Ga, was In3Ga) 3.08 0.07 -0.24", "O 158 (In3) 3.19 0.18 0.19", "O 74 (In3) 3.22 -0.34 -0.26", "O 163 (In3Zn, was In2Zn) 3.29 -0.36 0.17", "In 21 (5 O) 3.31 0.06 0.24", "O 127 (In3Zn) 3.35 -0.04 -0.21", "O 147 (In3) 3.46 0.27 0.26", "O 110 (In2Zn2) 3.49 -0.14 -0.13", "In 34 (5 O) 3.85 0.07 0.15", "O 146 (In3) 3.86 -0.59 0.09", "O 162 (In4) 3.86 0.21 0.17", "In 57 (6 O) 3.93 0.21 0.12"]}, "initial-state_shifts_in_r²SCAN_of_the_cell's_104_O": {"mean_change_from_the_perfect_film_of_the_14_within_4_Å_eV": 0.08, "greatest_eV": {"here": 1.18, "at_the_same_sites_in_the_perfect_film": 1.23}, "number_over_+0.8_eV": {"here": 1, "at_the_same_sites_in_the_perfect_film": 1}}, "rough_addition_to_the_shifts_beside_the_defect_if_it_were_alone,_with_no_background_or_free_carriers,_as_a_point_charge_in_the_film's_calculated_static_permittivity_eV": 0.17, "mean_seconds_for_one_hole_on_16_vCPUs,_with_the_last_two_starting_from_r²SCAN's_orbitals": {"the start in PBEsol": 262, "r²SCAN": 422, "LAK": 576, "HSE06": 2576}, "run_times": ["r²SCAN ground state, with core levels and field gradients, in VASP, 2 runs (177 atoms): 698 to 779 s each on 16 vCPUs (AMD EPYC, Intel Xeon).", "single points with a core hole in r²SCAN, then LAK, then HSE06, in VASP, 2 runs (177 atoms): 2,819 to 4,853 s each on 16 vCPUs (AMD EPYC, Intel Xeon).", "LAK ground state, with core levels and field gradients, in VASP (177 atoms): 1,343 s on 16 vCPUs (Intel Xeon).", "HSE06 ground state, with core levels and field gradients, in VASP (177 atoms): 3,671 s on 16 vCPUs (AMD EPYC)."]}